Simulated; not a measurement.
{"formula": "AgAuF", "space_group": "P3m1", "property": "Mössbauer parameters", "of": {"nucleus": "197Au"}, "method": {"name": "r²SCAN", "program": "dft", "known_error": "Those of linear gold(I) were 11 to 38% too small, and those of square-planar gold(III) up to 1.9 mm/s off, most of all where the measured one is near zero."}, "notes": ["Spin–orbit coupling is left out, which can move the gradients at and beside Au. In our tests it moved some heavy elements' by next to nothing, and Bi's in Bi₂Se₃ by over half.", "The line was fitted to shifts from −1.47 to +2.45 mm/s, so one outside that range may be further off."], "values": {"sites": {"Au": {"isomer_shift_mm_per_s": null, "quadrupole_splitting_mm_per_s": -0.1, "Vzz_1e21_V_per_m2": -0.92, "asymmetry": 0, "Vzz_axis": "along c"}}}, "structure": {"cell": {"a": 2.952, "c": 5.942}, "sites": [["Ag", "1a", 0, 0, 0], ["Au", "1b", "1/3", "2/3", 0.378], ["F", "1c", "2/3", "1/3", 0.7227]], "relaxed_in": "r²SCAN", "starting_structure": "a calculated one from the Alexandria database"}, "ground_state": {"method": "r²SCAN", "program": "dft", "energy_above_hull_meV_per_atom": 76, "magnetic_order": "none"}, "notes_on_the_results": {"notes": ["The parameters are for atoms at rest. Velocities are for the γ ray of 77.3 keV. The splitting has the sign of eQVzz, for the ground level's tabulated quadrupole moment Q of +547 mb (Stone, IAEA, INDC(NDS)-0833, 2021).", "At Au the isomer shift comes out as −1.89 mm/s.", "At Au, a coarser mesh of k-points changes the quadrupole splitting by 0.01 mm/s.", "By Löwdin's projections in the DFT code, Au's d orbitals hold 9.77 electrons, and dxy + dx²−y² − (dxz + dyz)/2 − dz² is −0.03, with z along the axis of Vzz. These counts move charge from anions to cations, so they compare only between sites with like neighbours, and to about 0.03 electron. A positive imbalance makes Vzz more positive, but uneven p orbitals, which aren't counted, often outweigh it.", "The isomer shift is against a source in Pt, from the density at the nucleus by a straight line that is fitted to the measured shifts of 12 sites. It misses those by nearly a fifth of their range, so the shift isn't given as a value."]}, "run_times": {"this_property": ["r²SCAN single point with electric field gradients (3 atoms, 27,436 k-points): 3.1 min on 4 vCPUs (Intel Xeon).", "r²SCAN single point with electric field gradients on a coarser k-mesh as a check (3 atoms, 10,752 k-points): 49 s on 4 vCPUs (Intel Xeon).", "r²SCAN single point (3 atoms, 5,324 k-points): 21 s on 4 vCPUs (AMD EPYC).", "Together these used 17 vCPU-minutes."]}}